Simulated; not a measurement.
{"formula": "Sc2Nb2C3", "space_group": "C2/m", "property": "plasma frequency and Fermi velocity", "method": {"name": "r²SCAN", "program": "The DFT code and BoltzTraP2 26.3.1", "known_error": "In our tests on 28 metals, its plasma frequencies missed the measured ones by 13% in the median and were mostly too high, most of all in the magnets Fe and FeSn, at 1.7 and 2.6 times the measured."}, "notes": ["BoltzTraP2 interpolated the bands from 614 irreducible k-points. The sums over the Fermi surface are at 300 K, without spin–orbit coupling. The plasma frequency is Drude's, unscreened. All electrons are taken to have one mean free path λ, which isn't calculated. Correlations that make electrons heavier are left out."], "structure": {"cell": {"a": 10.829, "b": 3.272, "c": 5.554, "beta": 103.31}, "sites": [["Sc", "4i", 0.3809, 0, 0.1358], ["Nb", "4i", 0.1397, 0, 0.3481], ["C", "2a", 0, 0, 0], ["C", "4i", 0.2531, 0, 0.7382]], "relaxed_in": "r²SCAN", "starting_structure": "a calculated one, made by putting other elements into a structure from the Materials Project or the Crystallography Open Database and relaxing it with the learned potential PET-OMat"}, "values": {"plasma_frequency_eV": 3.43, "rms_fermi_velocity_1e5_m_per_s": 3.63, "resistivity_times_mean_free_path_1e-16_ohm_m2": 16.2, "lowest_plasma_frequency_eV": 2.48, "highest_plasma_frequency_eV": 3.95, "resistivity_times_mean_free_path_along_best_axis_1e-16_ohm_m2": 13.2, "resistivity_times_mean_free_path_along_worst_axis_1e-16_ohm_m2": 28.9}, "ground_state": {"method": "r²SCAN", "program": "dft", "energy_above_hull_meV_per_atom": 65, "magnetic_order": "none"}, "notes_on_the_results": {"notes": ["The plasma frequency is 3.95 eV along b, 3.67 at 6° from the normal to the bc plane and 2.48 at 6° from c, with a root mean square of 3.43. On their own k-mesh, these sums have 0.47 states per eV and atom at the Fermi level.", "The resistivity times λ is 13.2 × 10⁻¹⁶ Ω m² along b, 13.4 at 6° from the normal to the bc plane and 28.9 at 6° from c, with a harmonic mean of 16.2.", "The remaining notes are on the crystal's structure and ground state.", "Another structure of this formula, one built by analogy with a form of Nb₂V₂C₃, in space group C2/m too but with its atoms arranged differently, lies 62 meV per atom below the crystal."]}, "run_times": {"this_property": ["r²SCAN single point with band energies, 3 runs (7 atoms, 432 k-points): from 7 s (bands at 320 k-points) to 11 s (bands at 614 k-points) on 16 vCPUs (AMD EPYC), summing to 26 s.", "BoltzTraP2, band interpolation and Boltzmann transport, 2 runs (7 atoms, 4 bands): 4 s (218 irreducible k-points) and 5 s (614 irreducible k-points) on 4 vCPUs (AMD EPYC).", "Together these used 7.5 vCPU-minutes."]}}